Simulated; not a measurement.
{"guest": "Ag", "face": "NiAl(100)", "about": "Ag in place of Ni, from the face inwards. That bears on whether it gathers at the face of a growing film of NiAl, or is buried in it. The face was cut from the crystal with a = 2.88 Å, with Al outermost.", "method": "Plane-wave PAW DFT in VASP 6.6.1, with its usual datasets at 450 eV. rev-vdW-DF2 made the structures, from the proposals of the learned potential PET-MAD. RPBE, BEEF-vdW and r²SCAN+rVV10 are single points on those, with all lengths scaled to each one's own lattice. The face is an ideal one, in a small cell with no other defect, and energies are electronic unless they say otherwise. The slab is Al40Ni32, 11.5 Å thick with its lowest 24 atoms held, in a cell of 0.66 nm² by 25 Å. Its k-mesh is 3×3 for structures and 4×4 shifted for energies, which are extrapolated from a Gaussian smearing of 0.2 eV, and have a dipole correction. The slab's runs have no spin, and each state was tested for a magnet from one start in rev-vdW-DF2. Against rev-vdW-DF2's, lengths are +1.3% in RPBE, +0.7% in BEEF-vdW, -0.7% in r²SCAN+rVV10. The guest is counted from solid Ag, and the atom that it replaces from ferromagnetic solid Ni, which needn't be in equilibrium with this compound.", "search": "One Ni atom was replaced in each of 2 of its planes. At each site, PET-MAD relaxed 32 starts up to 1.5 Å off the site, and DFT the lowest one or two that stayed within 2.4 Å of it and left the other atoms on theirs. Any structure in which whole planes of the film had slid was set aside, even if lower, since these values are for the unfaulted film. The guest may be lower between the atoms, on top of the face, or where a neighbour has filled the site, none of which is sought here, and nor is any barrier.", "known_errors": ["Our check against measurements, mostly quoted ones, had only lone atoms in pure metals, with no halogen and only two on a lattice site. It added the interstitials' zero-point energies. For the deepest H's energy against the enthalpy of solution in the bulk, in 14 cases (H), rev-vdW-DF2 was off by a mean 0.11 eV (24% of their mean size), and by 21% in the changes between them, which met our mark. The first figure is 42% in RPBE, 52% in BEEF-vdW and 23% in r²SCAN+rVV10. For the face's state against the deepest, beside the enthalpy of segregation, in 15 cases (C, S, Si and H), rev-vdW-DF2 was off by a mean 0.29 eV (23% of their mean size), and by 56% in the changes between them, which missed our mark. The first figure is 25% in RPBE, 25% in BEEF-vdW and 30% in r²SCAN+rVV10. Those on a lattice site were off by 0.70 eV (50%) and 0.75 eV (79%), against measurements that we had marked beforehand as weak.", "In random samples, the differences between a case's states and tops moved by a mean 0.01 eV (1% of their mean size) and at most 0.10 eV, in 174 cases, with two more k-points each way in rev-vdW-DF2. Lone atoms' formation energies then moved by a mean 0.01 eV (1% of their mean size) and at most 0.14 eV, in 171 cases. The Bader charges' grid wasn't tested.", "Our DFT code, a second code with its own datasets, differed on the energies between states and tops by a mean 0.02 eV (1% of their mean size) and at most 0.14 eV, in 122 cases, and in r²SCAN+rVV10 by a mean 0.02 eV (1% of their mean size) and at most 0.15 eV, in 122 cases. It didn't repeat the formation energies.", "On lattice sites, a larger slab moved those differences in rev-vdW-DF2 by a mean 0.11 eV (13% of their mean size) and at most 0.53 eV, in 18 cases, and the formation energies by a mean 0.09 eV (5% of their mean size) and at most 0.59 eV, in 20 cases.", "Between the atoms, a larger slab moved those differences in rev-vdW-DF2 by a mean 0.08 eV (4% of their mean size) and at most 0.37 eV, in 9 cases, and the formation energies by a mean 0.05 eV (4% of their mean size) and at most 0.20 eV, in 9 cases.", "With three times the starts, on the same potential, 1 of 119 states and 1 of 15 tops were new or over 0.05 eV lower."], "sites": [{"site_under_the_outermost_atoms_Å": 1.4, "the_guest_lies": "in the site", "formation_energy_eV": {"rev-vdW-DF2": 1.55, "RPBE": 1.55, "BEEF-vdW": 1.69, "r²SCAN+rVV10": 1.79, "range": "0.24 eV, 15% of their mean size", "signs": "agree"}, "energy_over_that_at_4.3_Å_eV": {"rev-vdW-DF2": -0.14, "RPBE": -0.16, "BEEF-vdW": -0.18, "r²SCAN+rVV10": -0.07, "range": "0.11 eV, 80% of their mean size", "signs": "agree"}, "in_rev-vdW-DF2": {"move_off_the_site_Å": 0.56, "height_over_the_clean_face's_outermost_atoms_Å": -0.8, "nearest_neighbours_Å": {"Al": [2.57, 2.57, 2.57, 2.57, 2.87, 2.87, 2.87, 2.88], "Ni": [2.89, 2.89, 2.9, 2.9]}, "bader_charge_e": -1.33, "largest_move_of_a_film_atom_Å": 0.39, "it_and_its_neighbours_Å": "Ag 0.00 0.00 -0.80; Al -2.38 -0.01 0.17; Al 0.00 -2.38 0.17; Al 0.00 2.37 0.18; Al 2.38 -0.01 0.17; Al 0.00 2.00 -2.86; Al 2.00 -0.01 -2.86; Al -2.00 0.00 -2.86; Al 0.00 -2.01 -2.86; Ni 2.01 2.01 -1.31; Ni -2.01 2.01 -1.31; Ni 2.01 -2.02 -1.32; Ni -2.02 -2.02 -1.32"}}, {"site_under_the_outermost_atoms_Å": 4.3, "the_guest_lies": "in the site", "formation_energy_eV": {"rev-vdW-DF2": 1.69, "RPBE": 1.71, "BEEF-vdW": 1.87, "r²SCAN+rVV10": 1.86, "range": "0.18 eV, 10% of their mean size", "signs": "agree"}, "in_rev-vdW-DF2": {"move_off_the_site_Å": 0.08, "height_over_the_clean_face's_outermost_atoms_Å": -4.23, "nearest_neighbours_Å": {"Al": [2.6, 2.6, 2.6, 2.6, 2.62, 2.62, 2.62, 2.62], "Ni": [2.84, 2.88, 2.88, 2.88, 2.88, 2.91]}, "bader_charge_e": -1.5, "largest_move_of_a_film_atom_Å": 0.22, "it_and_its_neighbours_Å": "Ag 0.00 0.00 -4.23; Al -2.10 0.00 -5.76; Al 0.00 2.10 -5.76; Al 0.00 -2.10 -5.76; Al 2.11 0.00 -5.76; Al -2.15 0.00 -2.73; Al 0.00 2.15 -2.73; Al 0.00 -2.15 -2.73; Al 2.15 0.00 -2.73; Ni 0.00 0.00 -1.39; Ni -2.04 2.04 -4.26; Ni -2.04 -2.04 -4.26; Ni 2.04 -2.04 -4.26; Ni 2.04 2.04 -4.26; Ni 0.00 0.00 -7.13"}}], "doubts": ["Some of these results are doubtful; see the notes after them."], "notes_on_the_results": {"doubts": ["The clean slab may be a magnet, as its test with spin gave no usable energy.", "The state at 1.4 Å isn't the lowest that was found. A structure with one of the film's atoms moved by over 1.5 Å lies 0.43 eV lower, in rev-vdW-DF2 on the structures' mesh, and such structures weren't sought for themselves.", "The state at 4.3 Å may be a magnet, as its test with spin gave no usable energy."]}, "run_times": ["rev-vdW-DF2 single points on a crystal at several volumes in VASP, 3 runs (1 to 2 atoms): 347 to 381 s each on 16 vCPUs (AMD EPYC).", "RPBE single points on a crystal at several volumes in VASP, 3 runs (1 to 2 atoms): 27 to 41 s each on 16 vCPUs (AMD EPYC).", "BEEF-vdW single points on a crystal at several volumes in VASP, 3 runs (1 to 2 atoms): 380 to 414 s each on 16 vCPUs (AMD EPYC).", "r²SCAN+rVV10 single points on a crystal at several volumes in VASP, 3 runs (1 to 2 atoms): 86 to 118 s each on 16 vCPUs (AMD EPYC).", "a search with the learned potential PET-MAD, 3 runs (72 atoms): 44 to 141 s each on 16 vCPUs (AMD EPYC, Intel Xeon).", "rev-vdW-DF2 relaxation of a slab in VASP, with the learned potential PET-MAD choosing the steps, 5 runs (72 atoms): 341 to 1,171 s each on 16 vCPUs (AMD EPYC, Intel Xeon).", "rev-vdW-DF2 single point on a slab in VASP, with Bader's charges by critic2, 3 runs (72 atoms): 408 to 515 s each on 16 vCPUs (Intel Xeon).", "RPBE, BEEF-vdW and r²SCAN+rVV10 single points on a slab in VASP, 3 runs (72 atoms): 2,121 to 2,837 s each on 16 vCPUs (AMD EPYC, Intel Xeon).", "rev-vdW-DF2 test for spin in VASP, 3 runs (72 atoms): 5,121 to 6,036 s each on 16 vCPUs (AMD EPYC, Intel Xeon)."]}